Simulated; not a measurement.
{"formula": "Na3Nd2SbSe6", "space_group": "C2/m", "property": "electric field gradients and quadrupole couplings", "method": {"name": "r²SCAN+rVV10", "program": "our DFT code", "known_error": "In our tests on 74 crystals, 83 quadrupole couplings of various elements lay typically 10% from the measured ones, and within 25% four times in five, though small ones can be far off."}, "notes": ["The gradients are for atoms at rest. Vzz is the tensor's principal value of largest size. A coupling is the size of eQVzz/h, for the isotope's tabulated quadrupole moment Q (Stone, IAEA, INDC(NDS)-0833, 2021). A site's number counts its element's sites in the structure's order.", "Spin–orbit coupling is left out, which can move the gradients at and beside Sb. In our tests it moved some heavy elements' by next to nothing, and Bi's in Bi₂Se₃ by over half.", "Any hyperfine field from the 4f moments of Nd is left out.", "The remaining notes are on the crystal's structure and ground state.", "Nd is calculated as trivalent, with its 4f electrons held in the core, so their moment and levels are left out. Its PAW file is pslibrary's, regenerated with an added f projector that was set by agreement with VASP.", "The gap in r²SCAN+rVV10 is usually too narrow, but the 4f levels that are left out, above all Pr's and Tb's, can really lie inside a wide gap, and make the real one narrower still.", "The ground state's values with spin–orbit coupling are our DFT code's without it, plus the changes that VASP finds in r²SCAN, since our DFT code can't add it with our PAW files that hold 4f electrons in the core."], "structure": {"cell": {"a": 7.29, "b": 12.629, "c": 7.292, "beta": 109.44}, "sites": [["Na", "2a", 0, 0, 0], ["Na", "4g", 0, 0.3358, 0], ["Nd", "4h", 0, 0.1669, 0.5], ["Sb", "2d", 0, 0.5, 0.5], ["Se", "4i", 0.2528, 0, 0.7369], ["Se", "8j", 0.2426, 0.337, 0.7391]], "relaxed_in": "r²SCAN+rVV10", "starting_structure": "a calculated one from the Alexandria database"}, "values": {"sites": {"Na1": {"Vzz_1e21_V_per_m2": 0.34, "asymmetry": 0.34, "isotope": "23Na", "quadrupole_coupling_size_MHz": 0.854, "highest_NQR_line_MHz": 0.435}, "Na2": {"Vzz_1e21_V_per_m2": -0.185, "asymmetry": 0.15, "isotope": "23Na", "quadrupole_coupling_size_MHz": 0.466, "highest_NQR_line_MHz": 0.234}, "Nd": {"Vzz_1e21_V_per_m2": null}, "Sb": {"Vzz_1e21_V_per_m2": -2.68, "asymmetry": 0.14, "Vzz_axis": "at 52° to its shortest bond (to Se)", "isotope": "121Sb", "quadrupole_coupling_size_MHz": 35.2, "highest_NQR_line_MHz": 10.5}, "Se1": {"Vzz_1e21_V_per_m2": 15.7, "asymmetry": 0.01}, "Se2": {"Vzz_1e21_V_per_m2": 15.6, "asymmetry": 0.02}}}, "ground_state": {"method": "r²SCAN+rVV10", "program": "our DFT code", "energy_above_hull_meV_per_atom": 9, "magnetic_order_without_4f_moments": "none"}, "notes_on_the_results": {"notes": ["In 10²¹ V/m², Vzz comes out as +2.48 (asymmetry 0.12) at Nd. That isn't given as a value, since the 4f electrons are frozen as a round shell, which leaves out their own gradient.", "By Löwdin's projections, Sb's p orbital along the axis of Vzz holds 0.79 electrons, and the two across it 0.76 each on average. These counts move charge from anions to cations, so they compare only between sites with like neighbours, and to about 0.03 electron. In our tests an imbalance of under 0.2 electron followed the gradient poorly."]}, "run_times": {"this_property": ["Our DFT code, r²SCAN+rVV10 single point with electric field gradients (12 atoms, 5×5×5 k-mesh): 6 s on 16 vCPUs (AMD EPYC).", "Our DFT code, r²SCAN+rVV10 single point (12 atoms, 5×5×5 k-mesh): 12 s on 16 vCPUs (AMD EPYC).", "Together these used 4.8 vCPU-minutes."]}}